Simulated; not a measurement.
{"formula": "LaScMgGa", "space_group": "F-43m", "property": "optical response and colour of a metal", "method": {"name": "r²SCAN", "program": "dft", "known_error": "In our tests on 21 metals, its reflectance near 633 nm missed the measured one by 4 percentage points in the median, but by 19 to 28 in copper, TiN and AuAl₂, and in an earlier test by 38 in VN."}, "notes": ["The spectrum is that of independent particles, without local fields or spin–orbit coupling. The free electrons' damping isn't calculated, but taken as 0.1 eV. The transitions between bands are smeared by 0.1 eV, and their lifetimes, which would smooth peaks and dips, are left out.", "A reflectance is a flat surface's at normal incidence, and the colour is that of its mirror reflection in daylight. They and ε are means over polarisations. The film is free-standing and has that mean ε, and the sunlight is AM1.5G. The sphere is far smaller than the wavelength, and a value for a range is a mean over photon energy. The dip is the lowest clear local minimum from 390 to 750 nm, and its place is only rough.", "r²SCAN misplaces the f levels of La, so the transitions from or to them are unreliable.", "The lowest plasmon is taken as the first energy at which ε₁ rises through zero with an ε₂ under 2, or under 5 if that zero is sharp. The strongest peak of energy loss can lie far higher. Over 8 eV ε₁ often grazes zero, so the plasmon can be many eV wide, and another zero could have counted. Its energy hasn't been tested against measurement."], "structure": {"cell": {"a": 7.307}, "sites": [["La", "4a", 0, 0, 0], ["Sc", "4b", 0.5, 0.5, 0.5], ["Mg", "4c", 0.25, 0.25, 0.25], ["Ga", "4d", 0.75, 0.75, 0.75]], "relaxed_in": "r²SCAN", "starting_structure": "a calculated one from the Alexandria database"}, "values": {"unscreened_plasma_energy_of_free_electrons_eV": 2.78, "lowest_plasmon_eV": 12.36, "interband_onset_eV": null, "reflectance_percent": {"450 nm": 56, "550 nm": 57, "633 nm": 59, "650 nm": 59}, "permittivity_at_633_nm": {"ε1": -0.01, "ε2": 27}, "dip_in_reflectance": {"wavelength_nm": 420, "reflectance_percent": 53}, "interband_ε2": {"0.5 eV": 7.7, "0.75 eV": 34, "1 eV": 39, "1.25 eV": 27, "1.5 eV": 25, "2 eV": 26, "3 eV": 16, "5 eV": 4.2}, "plasmonic_quality_−ε1/ε2_at_633_nm": 0.0, "colour_CIELAB": {"L*": 80, "a*": 1, "b*": 2, "C*": 2}, "sunlight_absorbed_by_an_opaque_piece_percent": 43, "daylight_through_a_10_nm_film_percent": 20, "absorption_of_a_small_sphere_in_water_um2_per_um3": {"400 to 700 nm": 14, "700 to 1350 nm": 4.2}, "mean_interband_ε2_from_800_to_2500_nm": 29}, "ground_state": {"method": "r²SCAN", "program": "dft", "energy_above_hull_meV_per_atom": 120, "magnetic_order": "none"}, "notes_on_the_results": {"notes": ["The mean ε₁ first rises through zero at 0.42 eV, but with an ε₂ of 17 that is too damped to count as a plasmon. The lowest zero that is sharp, or has little loss, is the plasmon at 12.36 eV.", "Up to 8 eV, the mean ε₂ of the transitions between bands has local peaks of 45 at 0.9 eV, 30 at 1.8 eV and 8.9 at 5.4 eV. It is already over 1 at 0.3 eV, the lowest energy that is looked at, so no onset is given. A clear window, in which it stays under 1 just above the plasmon, is looked for only where the plasmon lies under 5 eV.", "Between 0.5 and 5 eV, a small sphere of it in water absorbs with its most prominent peak at 4.56 eV, where its cross-section for each volume is 125 μm² per μm³ and ε is −2.7 + 3.7i. The sphere's plasmon needs ε₁ near −3.5 and a small ε₂."]}, "run_times": {"this_property": ["r²SCAN single point with independent-particle optics (4 atoms, 9×9×9 k-mesh, 69 bands, k·p interpolation between the k-points): 44 s on 4 vCPUs (Intel Xeon)."]}}